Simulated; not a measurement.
{"formula": "Pr(NO3)3·6H2O", "space_group": "P-1", "property": "effective masses", "method": {"name": "r²SCAN+rVV10 without spin–orbit coupling or phonons, as the bare bands' conductivity masses, averaged over each edge's carriers at 300 K", "program": "Our DFT code and BoltzTraP2 26.3.1"}, "notes": ["A carrier's mass is the harmonic mean over directions.", "The distance to the next band is the least at one k-point, among the states within 0.1 eV of the edge.", "A density-of-states mass gives the effective density of states at 300 K, and can lie under the conductivity mass where a band isn't parabolic.", "Real 4f levels, which are left out, can lie within the gap, and then take the place of a band edge.", "Values are capped at 50 mₑ. A heavier mass is only rough, and the interpolation's noise can make it far too light.", "Coordinates of k are in the reciprocal axes of the conventional cell.", "The remaining notes are on the crystal's structure and ground state.", "Pr is calculated as trivalent, with its 4f electrons held in the core, so their moment and levels are left out. Its PAW file is pslibrary's, regenerated with an added f projector that was set by agreement with VASP.", "Pr's filled 4f level can really lie above the anions' bands, and narrow the gap greatly.", "The gap in r²SCAN+rVV10 is usually too narrow, unless a real 4f level lies inside it."], "structure": {"cell": {"a": 6.558, "b": 8.987, "c": 11.583, "alpha": 69.11, "beta": 88.39, "gamma": 70.72}, "sites": [["N", "2i", 0.0629, 0.1636, 0.0065], ["N", "2i", 0.0712, 0.1656, 0.6739], ["N", "2i", 0.1818, 0.2671, 0.3154], ["H", "2i", 0.2044, 0.5348, 0.991], ["H", "2i", 0.2199, 0.5331, 0.4828], ["H", "2i", 0.2455, 0.8413, 0.4378], ["H", "2i", 0.2756, 0.834, 0.88], ["H", "2i", 0.3, 0.7533, 0.2129], ["H", "2i", 0.3652, 0.8957, 0.1121], ["H", "2i", 0.3945, 0.3595, 0.0281], ["H", "2i", 0.3856, 0.6784, 0.6332], ["H", "2i", 0.4105, 0.3585, 0.5429], ["H", "2i", 0.3973, 0.663, 0.7742], ["H", "2i", 0.4285, 0.8932, 0.4745], ["H", "2i", 0.4582, 0.871, 0.7981], ["Pr", "2i", 0.1948, 0.4031, 0.7742], ["O", "2i", 0.0024, 0.0727, 0.098], ["O", "2i", 0.0275, 0.0736, 0.6295], ["O", "2i", 0.0664, 0.6935, 0.0634], ["O", "2i", 0.0754, 0.6991, 0.3235], ["O", "2i", 0.0932, 0.3382, 0.3895], ["O", "2i", 0.1024, 0.3379, 0.203], ["O", "2i", 0.2545, 0.1164, 0.979], ["O", "2i", 0.2589, 0.1334, 0.7193], ["O", "2i", 0.2857, 0.4481, 0.9596], ["O", "2i", 0.2979, 0.4492, 0.5614], ["O", "2i", 0.3406, 0.1356, 0.3505], ["O", "2i", 0.3914, 0.6015, 0.7197], ["O", "2i", 0.3891, 0.7952, 0.4842], ["O", "2i", 0.4195, 0.7803, 0.8588], ["O", "2i", 0.4219, 0.7809, 0.1734]], "relaxed_in": "r²SCAN+rVV10", "starting_structure": "a measured one from the Crystallography Open Database"}, "values": {"electron_mass_mₑ": 23, "electron_masses_by_direction_mₑ": {"at 9° from a": 14, "at 20° from the normal to the ac plane": 32, "at 18° from c": 40}, "electron_density_of_states_mass_mₑ": 9.5, "effective_density_of_conduction_states_at_300_K_per_cm3": 7.4e+20, "conduction_bottom_at": "zone-boundary point k = (0, 0.5, 0)", "distance_to_the_next_conduction_band_eV": 0.01, "hole_mass_mₑ": "over 50", "hole_masses_by_direction_mₑ": {"at 3° from [1−10]": 19, "at 16° from [11−1]": "over 50", "at 7° from [101]": "over 50"}, "hole_density_of_states_mass_mₑ": 18, "effective_density_of_valence_states_at_300_K_per_cm3": 1.9e+21, "valence_top_at": "zone-boundary point k = (0, 0.5, 0)", "distance_to_the_next_valence_band_eV": 0.0}, "ground_state": {"method": "r²SCAN+rVV10", "program": "our DFT code", "energy_above_hull_meV_per_atom": 0, "magnetic_order_without_4f_moments": "none"}, "notes_on_the_results": {"notes": ["Holes, whose edge lies at the zone-boundary point k = (0, 0.5, 0): 19.2 mₑ at 3° from [1−10], 250 at 16° from [11−1] and 420 at 7° from [101], with a harmonic mean of 51. Their density-of-states mass, with all bands and valleys, is 18.0 mₑ. At the edge's own wavevector, the next band lies 0.03 eV lower. Among the states within 0.1 eV of the edge, that vertical distance falls to zero."], "on_the_method": {"known_error": "We have no test on crystals of molecules or on bands as narrow as its electrons' and holes', whose masses depend strongly on the functional, and whose real carriers often hop as small polarons."}}, "run_times": {"this_property": ["Our DFT code, r²SCAN+rVV10 single point with band energies, 4 runs (62 atoms, 18 k-points): from 15 s (bands at 45 k-points) to 68 s (bands at 320 k-points) on 16 vCPUs (AMD EPYC), summing to 2.7 min.", "BoltzTraP2, band interpolation and Boltzmann transport (62 atoms, 8 bands, 74 irreducible k-points): 2 s on 4 vCPUs (AMD EPYC).", "Together these used 43 vCPU-minutes."]}}